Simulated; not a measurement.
{"formula": "ZrSiS", "space_group": "P4/nmm", "property": "relaxed structure and ground state", "method": {"name": "rVV10", "program": "VASP 6.6.1", "in_general": "The crystal is relaxed with density functional theory in VASP, a plane-wave PAW code, using rVV10, a nonlocal van der Waals functional, with spin. DFT starts from a learned potential's guess (PET-MAD or PET-OMat) where that lies near the starting structure, and from the starting structure too where the guess goes far. A few collinear magnetic orders are tried wherever a moment survives, and the relaxation keeps the starting symmetry unless such an order lowers it. All this is at 0 K, for perfectly ordered crystals, without zero-point energy, spin–orbit coupling or a Hubbard U. VASP gives the energies, forces and stresses, and our own optimiser moves the atoms and the cell, with the stress corrected for the finite cutoff."}, "values": {"volume_Å3_per_atom": 17.53, "density_g_per_cm3": 4.78, "formation_energy_eV_per_atom": -1.203, "band_gap_eV": 0.0, "magnetic_order": "none"}, "structure": {"origin_choice": 2, "cell": {"a": 3.579, "c": 8.212}, "sites": [["Zr", "2c", 0.25, 0.25, 0.2674], ["Si", "2a", 0.75, 0.25, 0], ["S", "2c", 0.25, 0.25, 0.6226]], "relaxed_in": "rVV10", "starting_structure": "a measured one from the Crystallography Open Database", "before_relaxation": {"space_group": "P4/nmm", "origin_choice": 2, "cell": {"a": 3.55, "c": 8.07}, "sites": [["Zr", "2c", 0.25, 0.25, 0.271], ["Si", "2a", 0.75, 0.25, 0], ["S", "2c", 0.25, 0.25, 0.622]]}}, "measured": ["Measured at an unlisted temperature: a = 3.550 Å and c = 8.070 Å (Onken et al., Zeitschrift für anorganische und allgemeine Chemie 333, 267, 1964; COD 1538429). The relaxed volume is 3.4% larger. In the measured cell, the relaxed fractional coordinates put every atom within 0.03 Å of its measured place."], "notes_on_the_results": {"notes": ["Relaxed ZrSiS: space group P4/nmm, 6 atoms in the primitive cell, 17.53 Å³ per atom, 4.78 g/cm³", "Neighbours: Zr has 5 S (4 at 2.69 and 1 at 2.92 Å), 4 Si at 2.83 Å and 4 Zr at 3.58 Å. Si has 4 Si at 2.53 Å and 4 Zr at 2.83 Å. S has 5 Zr (4 at 2.69 and 1 at 2.92 Å) [SZr₅ square pyramid].", "Formation energy: −1.203 eV per atom, from hcp Zr (space group P6_3/mmc), Si (space group Fd-3m) and orthorhombic S₈ (space group Fddd).", "Magnetism: no moments. No lower state came from starting with parallel spins.", "Band gap (rVV10): none, as the valence and conduction bands overlap, by at least 0.41 eV. The density of states at the Fermi level, averaged over about 0.1 eV, is 0.12 per eV per atom."]}, "run_times": {"this_calculation": ["VASP, rVV10 single point, 4 runs (6 atoms): from 29 s (75 k-points, spin-polarised, light settings) to 57 s (432 k-points) on 16 vCPUs, summing to 2.6 min.", "The learned potential PET-OMat, finite-difference Hessian to precondition DFT's relaxation (6 atoms): 11 s on 4 vCPUs (AMD EPYC).", "VASP, rVV10 relaxation (6 atoms, 192 k-points, 4 steps): 94 s on 16 vCPUs (Intel Xeon).", "VASP, rVV10 single point with band energies (6 atoms, 432 k-points, bands at 522 k-points): 2.3 min on 16 vCPUs (AMD EPYC).", "Together these used 1.8 vCPU-hours."]}}